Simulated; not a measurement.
{"material": "amorphous SiO₂/largely crystalline HfO₂ with an oxide layer of 75% Ga and 25% Be", "family": "dipole layers between amorphous silica and largely crystalline hafnia", "design": {"dopant": "Be", "codopant": "Ga", "share": 75}, "added_cations_1e14_per_cm2": {"Be": 1.81, "Ga": 5.44}, "method": "Learned potentials made this structure. NEP89 quenched the two films, and PET-MAD relaxed them, and then, with every mass set to 25 u, melted the middle of the stack at 5000 K, held it at 3200 K for 4.5 ps, cooled it to 1400 K in 9 ps and then to 100 K, and relaxed it. r²SCAN at 500 eV (PAW, Γ point, dipole correction) then relaxed it for up to 12 steps, towards 0.12 eV/Å. Atoms tagged 0 stayed where the potentials put them, and those tagged 2 moved as one body. The undoped stacks' and crystalline oxides' values were calculated beforehand in the DFT code, with the same PAW files. A threshold shift is the vacuum step of a blank, which is the same stack with a layer of HfO₂, less this stack's.", "check_against_measurements": "This method missed its check: for six elements, differences between mean shifts were 0.32 V off, where 0.25 was allowed and predicting no change gives 0.44. That supports a large change's direction, and not its size. The other quantities are unchecked. No measured shift was compared for Be. No measured shift was compared for Ga.", "limits": "There is no silicon channel, gate metal or fixed charge, and the layer was put at the interface by hand. The potentials have no explicit long-range electrostatics. PET-MAD's energies favour large dipoles more than r²SCAN's do, so it probably exaggerates differences between layers. The slab's free faces can set its gap. The melt's height is fixed by an assumed volume for each oxide, which the added thickness mostly repeats.", "note": "This is one small glass. Its step scatters from glass to glass by 0.6 to 1.2 V, depending on the layer, so only the mean of many is a prediction. A state's shares are as the DFT code divides it among the atoms, and another division would give other shares.", "zero_of_the_shifts": "The blank only adds HfO₂ to HfO₂, which should shift nothing, yet its vacuum step lies 0.26 ± 0.05 V from that of the stack with no layer, for an unknown cause. So the zero of these shifts is unsure by about that much, and those from the blank were mostly more negative than the measured ones.", "threshold_shift_of_all_cells_V": {"mean": 0.163, "standard_error": 0.08, "cells": 128, "mean_from_the_stack_with_no_layer": 0.428}, "r2SCAN": {"vacuum_step_hafnia_less_silica_eV": 0.472, "slab_gap_eV": 2.307, "highest_filled_state_shares": {"O": 0.95, "Si": 0.0, "Hf": 0.05, "Be": 0.0, "Ga": 0.0}, "lowest_empty_state_shares": {"O": 0.52, "Si": 0.06, "Hf": 0.0, "Be": 0.0, "Ga": 0.41}, "threshold_shift_V": -1.972, "largest_force_left_eV_per_angstrom": 0.091, "dopants": {"Be": {"effective_coordination_number": 3.68, "oxygen_bond_angstrom": 1.656, "share_of_its_oxygens_on_Si": 0.38, "share_of_its_oxygens_on_Hf": 0.75}, "Ga": {"effective_coordination_number": 3.56, "oxygen_bond_angstrom": 1.832, "share_of_its_oxygens_on_Si": 0.5, "share_of_its_oxygens_on_Hf": 0.6}}, "Si_O_Si_bridges": 39, "oxygens_on_one_Si": 18, "O_O_bonds": 0}, "structure_from_the_learned_potentials": {"cell_angstrom": [10.5, 10.5, 29.0], "elements": "O Si O O O O Si O O O Si O O O Si O O Si O Si O Si O O O Si O Si Si O Si Si O O O O Si O O O O O Si O O O O O Si Si Si Si O O O O O O O O Si O O Si Si Si O O Si O Si O O Hf O Hf Hf Hf Hf O Hf O Hf Hf O O Hf O Hf O Hf O Hf O O Hf O O O Hf O Hf O O O O O O O O O O Hf O O O O O O O O O O O Hf Hf Hf O Hf O O Hf O O O O Hf O Hf O Hf O O O Be Ga O O O O Ga Ga O O O O Ga O O Ga Be Ga O", "tags": "0101000010011010010001010111010000100011110111101101010110111110100100111122112212211212121122221111122122211221212221111222122111121211122221211111111111111111111", "positions_angstrom": [[2.121, 7.28, 5.489], [8.507, 10.413, 11.454], [10.264, 1.556, 8.224], [8.18, 2.63, 13.65], [2.691, 8.242, 7.978], [8.355, 8.876, 7.044], [4.831, 10.38, 6.373], [0.05, 10.174, 6.263], [6.263, 1.478, 9.589], [6.27, 8.581, 8.612], [0.687, 0.964, 7.0], [2.559, 9.099, 11.652], [1.327, 2.308, 10.179], [10.127, 7.461, 5.86], [2.663, 7.617, 11.065], [0.096, 8.623, 8.276], [5.405, 4.219, 6.639], [5.187, 6.239, 10.323], [1.073, 3.748, 7.829], [0.381, 2.865, 8.983], [3.674, 9.359, 5.794], [8.771, 4.801, 10.404], [3.021, 3.514, 5.966], [8.067, 9.541, 10.056], [0.8, 4.905, 5.505], [6.655, 4.476, 15.674], [5.816, 3.389, 14.643], [6.01, 10.058, 13.326], [0.868, 6.426, 6.073], [4.744, 5.1, 11.369], [1.425, 3.586, 6.254], [3.498, 0.993, 8.595], [4.831, 1.484, 5.899], [4.603, 10.494, 7.965], [8.356, 1.458, 11.031], [6.742, 6.724, 6.882], [9.913, 8.779, 6.814], [4.023, 2.496, 8.198], [3.524, 0.535, 10.111], [2.636, 3.726, 11.851], [7.399, 3.872, 10.207], [8.747, 6.234, 9.571], [6.857, 8.356, 7.126], [4.004, 7.364, 10.226], [9.103, 9.886, 14.911], [9.836, 3.874, 9.627], [3.033, 8.526, 14.724], [1.055, 6.288, 7.692], [3.484, 4.957, 12.353], [6.628, 2.374, 13.614], [1.317, 7.613, 8.582], [9.674, 0.184, 16.184], [0.813, 2.128, 5.851], [9.942, 9.974, 11.959], [2.126, 0.716, 7.743], [4.788, 10.284, 12.231], [2.368, 1.157, 12.335], [6.137, 9.443, 6.13], [6.103, 2.5, 12.057], [1.376, 7.328, 10.144], [3.308, 0.044, 11.654], [9.076, 5.022, 11.948], [7.881, 5.048, 14.848], [5.452, 5.758, 7.252], [7.035, 2.395, 10.736], [3.242, 7.932, 6.461], [4.287, 6.706, 6.646], [6.438, 7.022, 10.944], [4.372, 2.923, 6.654], [5.309, 5.519, 8.859], [1.559, 2.508, 11.807], [7.351, 9.851, 12.426], [4.327, 4.307, 19.786], [9.551, 4.12, 13.714], [2.56, 3.395, 21.49], [4.31, 4.809, 21.976], [4.047, 6.213, 17.51], [7.916, 0.885, 18.402], [4.31, 10.056, 21.989], [6.064, 5.921, 21.695], [5.959, 8.051, 19.063], [9.559, 3.391, 21.494], [0.81, 4.806, 21.976], [2.43, 8.846, 19.377], [5.141, 5.025, 16.137], [2.56, 0.669, 21.693], [9.534, 8.747, 19.352], [4.309, 8.682, 23.461], [2.098, 6.89, 14.271], [7.806, 3.434, 23.448], [2.508, 3.43, 19.316], [4.301, 0.39, 16.235], [9.561, 2.14, 23.078], [2.559, 8.643, 21.506], [4.306, 3.437, 23.446], [0.811, 10.054, 21.989], [0.728, 0.536, 15.93], [7.877, 7.665, 19.214], [1.313, 2.736, 17.685], [2.372, 1.362, 16.65], [4.878, 8.018, 17.078], [7.812, 4.807, 21.979], [0.81, 6.241, 23.506], [6.17, 0.933, 14.139], [4.311, 0.998, 23.506], [6.057, 3.396, 21.492], [6.058, 8.644, 21.506], [7.998, 4.541, 19.909], [0.463, 7.782, 13.734], [0.811, 0.997, 23.508], [0.813, 3.435, 23.446], [7.269, 3.885, 17.097], [2.56, 7.388, 23.085], [3.6, 2.089, 18.361], [7.816, 6.24, 23.509], [9.56, 0.664, 21.698], [6.062, 0.669, 21.695], [0.287, 2.833, 12.675], [9.111, 2.548, 18.794], [5.892, 5.994, 18.51], [8.624, 1.404, 16.53], [9.561, 5.919, 21.691], [9.558, 8.64, 21.504], [4.31, 6.242, 23.505], [6.281, 4.058, 19.101], [7.809, 10.054, 21.991], [6.06, 2.145, 23.076], [0.546, 4.392, 19.894], [1.335, 4.359, 16.132], [10.167, 5.051, 17.302], [9.438, 9.862, 17.62], [2.561, 2.145, 23.075], [4.371, 9.758, 19.834], [2.559, 5.921, 21.69], [3.728, 5.055, 13.916], [2.985, 3.139, 15.631], [4.748, 0.455, 18.221], [7.81, 0.995, 23.511], [9.562, 7.387, 23.085], [0.81, 8.682, 23.461], [6.062, 7.39, 23.087], [6.211, 1.955, 18.706], [7.806, 8.681, 23.462], [3.735, 7.29, 19.208], [4.224, 4.042, 15.044], [6.403, 10.259, 9.318], [2.658, 10.183, 17.947], [0.819, 5.171, 14.344], [8.205, 10.224, 19.948], [5.792, 8.876, 14.342], [4.495, 9.098, 15.602], [0.611, 5.759, 18.649], [2.478, 6.207, 16.117], [2.361, 5.062, 18.16], [2.643, 6.446, 12.217], [0.745, 9.861, 19.945], [9.155, 3.351, 17.067], [6.448, 9.859, 18.068], [0.724, 7.511, 18.978], [7.798, 7.665, 10.013], [9.391, 3.615, 19.919], [10.111, 9.27, 13.607], [10.18, 3.28, 15.54]]}, "structure_after_r2SCAN": {"cell_angstrom": [10.5, 10.5, 29.0], "elements": "O Si O O O O Si O O O Si O O O Si O O Si O Si O Si O O O Si O Si Si O Si Si O O O O Si O O O O O Si O O O O O Si Si Si Si O O O O O O O O Si O O Si Si Si O O Si O Si O O Hf O Hf Hf Hf Hf O Hf O Hf Hf O O Hf O Hf O Hf O Hf O O Hf O O O Hf O Hf O O O O O O O O O O Hf O O O O O O O O O O O Hf Hf Hf O Hf O O Hf O O O O Hf O Hf O Hf O O O Be Ga O O O O Ga Ga O O O O Ga O O Ga Be Ga O", "tags": "0101000010011010010001010111010000100011110111101101010110111110100100111122112212211212121122221111122122211221212221111222122111121211122221211111111111111111111", "positions_angstrom": [[2.121, 7.28, 5.489], [8.463, 10.351, 11.582], [10.264, 1.556, 8.224], [8.158, 2.547, 13.732], [2.691, 8.242, 7.978], [8.355, 8.876, 7.044], [4.831, 10.38, 6.373], [0.05, 10.174, 6.263], [6.226, 1.426, 9.676], [6.27, 8.581, 8.612], [0.687, 0.964, 7.0], [2.532, 9.08, 11.66], [1.322, 2.314, 10.186], [10.127, 7.461, 5.86], [2.636, 7.586, 11.105], [0.096, 8.623, 8.276], [5.405, 4.219, 6.639], [5.152, 6.21, 10.337], [1.073, 3.748, 7.829], [0.381, 2.865, 8.983], [3.674, 9.359, 5.794], [8.765, 4.741, 10.476], [3.021, 3.514, 5.966], [8.036, 9.474, 10.171], [0.8, 4.905, 5.505], [6.652, 4.423, 15.782], [5.808, 3.351, 14.736], [5.92, 10.025, 13.393], [0.868, 6.426, 6.073], [4.699, 5.076, 11.384], [1.425, 3.586, 6.254], [3.498, 0.993, 8.595], [4.831, 1.484, 5.899], [4.603, 10.494, 7.965], [8.317, 1.387, 11.122], [6.742, 6.724, 6.882], [9.913, 8.779, 6.814], [4.023, 2.496, 8.198], [3.494, 0.503, 10.102], [2.594, 3.724, 11.888], [7.402, 3.803, 10.27], [8.728, 6.181, 9.646], [6.857, 8.356, 7.126], [3.97, 7.332, 10.247], [9.104, 9.765, 15.049], [9.83, 3.858, 9.64], [2.988, 8.456, 14.81], [1.055, 6.288, 7.692], [3.466, 4.934, 12.405], [6.598, 2.336, 13.699], [1.317, 7.613, 8.582], [9.659, 0.063, 16.334], [0.813, 2.128, 5.851], [9.889, 9.9, 12.089], [2.126, 0.716, 7.743], [4.759, 10.264, 12.228], [2.348, 1.144, 12.33], [6.137, 9.443, 6.13], [6.08, 2.49, 12.138], [1.371, 7.312, 10.143], [3.279, 0.027, 11.652], [9.064, 4.955, 12.022], [7.877, 4.984, 14.934], [5.452, 5.758, 7.252], [7.011, 2.342, 10.822], [3.242, 7.932, 6.461], [4.287, 6.706, 6.646], [6.397, 6.99, 10.968], [4.372, 2.923, 6.654], [5.309, 5.519, 8.859], [1.532, 2.496, 11.825], [7.284, 9.806, 12.528], [4.321, 4.2, 19.909], [9.535, 4.05, 13.825], [2.554, 3.289, 21.646], [4.305, 4.703, 22.132], [4.039, 6.154, 17.647], [7.898, 0.786, 18.536], [4.304, 9.95, 22.146], [6.059, 5.815, 21.852], [5.948, 7.964, 19.264], [9.553, 3.285, 21.65], [0.804, 4.7, 22.132], [2.416, 8.754, 19.534], [5.138, 4.982, 16.232], [2.554, 0.563, 21.85], [9.521, 8.659, 19.517], [4.303, 8.576, 23.617], [2.085, 6.804, 14.367], [7.8, 3.328, 23.605], [2.506, 3.357, 19.468], [4.286, 0.325, 16.378], [9.555, 2.034, 23.234], [2.554, 8.537, 21.662], [4.301, 3.331, 23.603], [0.805, 9.949, 22.146], [0.712, 0.432, 16.085], [7.854, 7.586, 19.437], [1.294, 2.674, 17.802], [2.353, 1.279, 16.822], [4.802, 7.959, 17.197], [7.806, 4.701, 22.136], [0.804, 6.135, 23.663], [6.078, 0.904, 14.194], [4.305, 0.892, 23.662], [6.052, 3.291, 21.648], [6.052, 8.538, 21.662], [7.984, 4.44, 20.055], [0.471, 7.703, 13.749], [0.805, 0.891, 23.664], [0.807, 3.329, 23.603], [7.265, 3.815, 17.198], [2.555, 7.282, 23.241], [3.555, 1.975, 18.535], [7.81, 6.135, 23.666], [9.554, 0.558, 21.854], [6.056, 0.563, 21.852], [0.256, 2.795, 12.696], [9.09, 2.466, 18.932], [5.877, 5.921, 18.644], [8.625, 1.298, 16.665], [9.556, 5.813, 21.848], [9.553, 8.534, 21.661], [4.304, 6.136, 23.661], [6.279, 3.969, 19.226], [7.803, 9.948, 22.148], [6.055, 2.039, 23.233], [0.54, 4.296, 20.039], [1.325, 4.288, 16.253], [10.165, 4.958, 17.436], [9.407, 9.734, 17.754], [2.555, 2.039, 23.232], [4.348, 9.661, 19.985], [2.553, 5.815, 21.847], [3.72, 5.002, 13.972], [2.988, 3.093, 15.766], [4.732, 0.357, 18.374], [7.805, 0.89, 23.667], [9.556, 7.281, 23.241], [0.805, 8.576, 23.617], [6.056, 7.284, 23.243], [6.196, 1.869, 18.826], [7.8, 8.575, 23.619], [3.72, 7.189, 19.358], [4.205, 4.004, 15.154], [6.405, 10.21, 9.408], [2.639, 10.082, 18.082], [0.795, 5.098, 14.438], [8.217, 10.16, 20.092], [5.676, 8.848, 14.406], [4.424, 9.042, 15.732], [0.601, 5.664, 18.796], [2.464, 6.118, 16.211], [2.35, 4.989, 18.288], [2.634, 6.428, 12.271], [0.737, 9.77, 20.094], [9.158, 3.257, 17.2], [6.428, 9.754, 18.249], [0.711, 7.418, 19.124], [7.797, 7.61, 10.102], [9.375, 3.519, 20.076], [10.117, 9.193, 13.736], [10.159, 3.205, 15.642]]}, "run_times": ["melt and quench of 2 cells with the learned potential PET-MAD, 64 runs (163 atoms): 2,956 to 6,486 s each on 4 vCPUs (AMD EPYC).", "r²SCAN relaxation, 128 runs (163 atoms): 114 to 1,093 s each on 16 vCPUs (AMD EPYC, Intel Xeon).", "HSE06 single point, 4 runs (163 atoms): 380 to 1,127 s each on 16 vCPUs (AMD EPYC, Intel Xeon)."]}